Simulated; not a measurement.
{"series": "Loss of AsH3 from MCl2(AsH3) as a neutral molecule, in the gas", "what_changes": "the central atom, M", "about": "These values are gathered from the members' own records, and the series may have further members that aren't given here. A pair of members is compared in the methods that have both. The methods disagree on it if two put it in opposite orders, each by more than any stated margin, and it's otherwise too close to tell if one is within that margin. Signs are counted likewise. A percentage is null where the mean size is within the margin. Agreement between methods doesn't show that they're right.", "quantities": [{"quantity": "the reaction's enthalpy at 298 K, in kJ/mol", "methods_and_checks": ["Single points, in Gaussian bases, on PBE0-D3(BJ) structures, with shared vibrational and spin–orbit terms. CCSD(T) is in a triple-zeta basis, with MP2's correction to quadruple zeta. A member may never have been made. The check that follows covers only the members that are marked as within it. On 25 measured binding enthalpies of neutral ligands (mostly CO on transition metals, and amines and ethers on group 13), ωB97M-V is off by a mean of 13 kJ/mol (12%), and misses the marks that were set beforehand."], "members": [{"member": "CoCl2(AsH3)", "note": "It's within the check.", "ωB97M-V": 42.5, "PBE0-D3(BJ)": 52.2, "r²SCAN-D4": 51.2, "ωB97M(2)": 49.5, "CCSD(T)": 44.6}, {"member": "NiCl2(AsH3)", "note": "It's within the check. The DFT code warned of NiCl2 in CCSD(T) (reference not lowest), so that method's value is less sure.", "ωB97M-V": 59.2, "PBE0-D3(BJ)": 66.1, "r²SCAN-D4": 64.6, "ωB97M(2)": 70.3, "CCSD(T)": 59.0}, {"member": "ZnCl2(AsH3)", "ωB97M-V": 26.1, "PBE0-D3(BJ)": 32.3, "r²SCAN-D4": 30.8, "ωB97M(2)": 29.5, "CCSD(T)": 28.6}, {"member": "SiCl2(AsH3)", "ωB97M-V": 17.3, "PBE0-D3(BJ)": 33.7, "r²SCAN-D4": 26.9, "ωB97M(2)": 18.3, "CCSD(T)": 14.4}, {"member": "SnCl2(AsH3)", "ωB97M-V": 32.7, "PBE0-D3(BJ)": 39.8, "r²SCAN-D4": 35.8, "ωB97M(2)": 33.7, "CCSD(T)": 30.3}], "agreement": {"margin": 4.0, "all methods": {"on_each_member's_sign": {"agree": 5, "disagree": 0}, "on_each_pair's_order": {"agree": 8, "disagree": 0, "too_close_to_tell": 2}}, "PBE0-D3(BJ) against ωB97M-V": {"on_each_member's_sign": {"agree": 5, "disagree": 0}, "on_each_pair's_order": {"agree": 9, "disagree": 0, "too_close_to_tell": 1}, "mean_difference": 9.26, "mean_absolute_difference_as_percent_of_the_mean_size": 26.0, "mean_absolute_difference_in_changes_between_members_as_percent_of_their_mean_size": 23.2}, "r²SCAN-D4 against ωB97M-V": {"on_each_member's_sign": {"agree": 5, "disagree": 0}, "on_each_pair's_order": {"agree": 9, "disagree": 0, "too_close_to_tell": 1}, "mean_difference": 6.3, "mean_absolute_difference_as_percent_of_the_mean_size": 17.7, "mean_absolute_difference_in_changes_between_members_as_percent_of_their_mean_size": 17.0}, "ωB97M(2) against ωB97M-V": {"on_each_member's_sign": {"agree": 5, "disagree": 0}, "on_each_pair's_order": {"agree": 10, "disagree": 0}, "mean_difference": 4.7, "mean_absolute_difference_as_percent_of_the_mean_size": 13.2, "mean_absolute_difference_in_changes_between_members_as_percent_of_their_mean_size": 26.1}, "CCSD(T) against ωB97M-V": {"on_each_member's_sign": {"agree": 5, "disagree": 0}, "on_each_pair's_order": {"agree": 9, "disagree": 0, "too_close_to_tell": 1}, "mean_difference": -0.18, "mean_absolute_difference_as_percent_of_the_mean_size": 5.7, "mean_absolute_difference_in_changes_between_members_as_percent_of_their_mean_size": 15.3}}}, {"quantity": "the length of the bond that breaks, in Å", "methods_and_checks": ["Relaxed in PBE0-D3(BJ), in the DFT code. On 33 measured gas-phase bond lengths, PBE0-D3(BJ) is off by a mean of 0.009 Å (0.5%), and passes the marks that were set beforehand."], "members": [{"member": "CoCl2(AsH3)", "PBE0-D3(BJ)": 2.511}, {"member": "NiCl2(AsH3)", "PBE0-D3(BJ)": 2.432}, {"member": "ZnCl2(AsH3)", "PBE0-D3(BJ)": 2.647}, {"member": "SiCl2(AsH3)", "PBE0-D3(BJ)": 2.653}, {"member": "SnCl2(AsH3)", "PBE0-D3(BJ)": 2.941}]}]}